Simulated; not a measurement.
{"formula": "CrGa2Al8", "space_group": "C2/m", "property": "altermagnetism and spin splitting", "method": {"name": "r²SCAN", "program": "dft", "known_error": "Its classing of a given order agreed with a second analysis for all 137 antiferromagnets in our tests, so it is as sure as the calculated order and structure."}, "notes": ["The remaining notes are on the crystal's structure and ground state.", "r²SCAN puts the magnetic metals Cr, Fe and Co too low in energy beside many of their compounds, so one that has been made can seem unstable, most of all where that element is among its competing phases.", "r²SCAN can give a metal moments that are too large, or that the real one lacks, and can choose the wrong order."], "values": {"is_altermagnet": false, "largest_spin_moment_within_a_sphere_μB": 2.78}, "structure": {"cell": {"a": 14.168, "b": 3.958, "c": 6.337, "beta": 103.39}, "sites": [["Cr", "2a", 0, 0, 0], ["Ga", "4i", 0.2816, 0, 0.3793], ["Al", "4i", 0.0897, 0, 0.432], ["Al", "4i", 0.1783, 0, 0.9001], ["Al", "4i", 0.3662, 0, 0.8357], ["Al", "4i", 0.4583, 0, 0.2742]], "relaxed_in": "r²SCAN", "starting_structure": "a calculated one from the Alexandria database"}, "ground_state": {"method": "r²SCAN", "program": "dft", "energy_above_hull_meV_per_atom": 60, "magnetic_order": "antiferromagnetic"}, "notes_on_the_results": {"notes": ["In the calculated order, spins are parallel out to 6.34 Å, and opposed in all of the Cr–Cr pairs at 7.36 Å and in none at 7.47 Å. The real crystal's pattern can be another.", "It isn't an altermagnet, since a translation takes one spin's atoms to the other's, which makes the two spins' bands the same at every k-point. None of the orders that were searched is one."]}}